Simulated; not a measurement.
{"step": "RhCl(CO)2* → Rh(CO)2* + Cl*", "covered_by": "O*, 6 in the cell, or 6.0 a nm²", "face": "Rh(111)", "about": "Part of a network of reactions for the thermal atomic layer deposition of Rh on itself. The slab was cut from the crystal at rev-vdW-DF2's lattice (a = 3.811 Å), and is 6.6 Å thick, with its lowest 50% of atoms held. In rev-vdW-DF2's tests of this slab with Cl, CO and an adatom, a finer k-mesh than the energies' moved an energy of adsorption by up to 0.01 eV (0.6%), a wider cell (where the site was the same) by 0.04 eV (2.1%), and more held layers by 0.06 eV (3.0%), where the percentages are of those energies' mean size. The clean slab has no moment in rev-vdW-DF2, but r²SCAN+rVV10 has a magnetic state that is 3 meV an atom lower, which isn't used.", "method": "Plane-wave PAW DFT in our DFT code. rev-vdW-DF2 made the structures and vibrations, from starts that learned potentials proposed, and r²SCAN+rVV10, optB88-vdW and RPBE are single points on those structures. optB88-vdW is close kin to rev-vdW-DF2, so their agreement shows little. RPBE has no dispersion, so it binds large fragments too weakly, to the slab and to each other. A star marks what is adsorbed. Energies are electronic, with no zero-point energy unless they say so. PET-MAD ran with D3 dispersion. The slab is Rh64, with its lowest 32 atoms held, in a cell of 1.01 nm² by 25 Å, with a dipole correction. Its k-mesh is 2×2 shifted for structures and 3×3 shifted for energies, which are extrapolated from a Gaussian smearing of 0.2 eV. Each energy had a search for lower electronic states. rev-vdW-DF2's also tested for a magnet, and the other methods have spin only where it found one. In a bond or a structure the slab's atoms are marked (s) and the layer's (l), and z is from the slab's highest atom under the layer alone. Atoms count as bonded within 1.22 times the sum of their covalent radii plus 0.1 Å, and hollows of different stacking aren't told apart. Wavenumbers are with the slab held still, so by the reduced mass the stretch of a bond to one of its atoms is too low, by up to about half where that atom is much the lighter. The layer is held still too, so the stretch of a heavy atom's bond to one of its light atoms can be several times too low. The layer's copies are spectators, and whatever the equation names is added to them. Every structure has that same count, which stay whole on the slab but are arranged anew, and its energy is taken against the layer alone, as its own search arranged it, which needn't be the lowest way. What is added can squeeze the spectators into the rest of a small cell, which can cost more than on a wide face at this coverage. Only a metal atom that is added, bare or in a complex, may bond to spectators, and not if one of its ligands is their like. Any other bond to one counts as another species, and so as another step. Whether such a layer would form, or last at a process's temperature, isn't tested here. Each reactant and product is at its lowest found, in a cell of its own with the whole layer. But RhCl(CO)2* was sought by landing the free molecule, so a lower form may lie behind a barrier. A path may pass through such a form, and the values still count from the given one.", "the_layer_alone_in_rev-vdW-DF2": {"copies_by_their_bonds": {"O to 3 Rh": 6}}, "search": "The learned potential PET-MAD began 18 scans and 40 guesses with the bonds half made, tried tops in 112 further arrangements of the spectators, and refined the lowest. DFT tried 3 of its lowest paths, and a lower one may exist. Moves between sites, of the spectators too, are taken to be faster than the step.", "known_errors": ["Against 15 barriers of small molecules on Ru, Rh, Ir and NiAl, derived from measurements (three are those of functionals that match molecular beams, one of them RPBE), the mean absolute error was 0.41 eV (46% of the mean size) in rev-vdW-DF2, 0.50 (55%) in r²SCAN+rVV10, 0.35 (39%) in optB88-vdW and 0.16 (18%) in RPBE. On average rev-vdW-DF2 put the 7 from the gas 0.56 eV (77%) too low, the 5 splittings on the surface 0.29 eV (31%) too low and the 3 recombinations 0.28 eV (22%) too high. In rev-vdW-DF2, 29 differences between them of over 0.2 eV (0.87 on average) were 58% off, and 86% had the right sign. So rev-vdW-DF2 missed our pass mark (0.2 eV and 25%, with differences under 50% off and 85% right in sign). RPBE met it. Trends between faces are barely tested. No measured case had a halogen, a precursor or a large ligand, or was on Mo or a silicide.", "In all 26 whole reactions that were checked against tabulated enthalpies (of metal halides, carbonyls and RuO₄), all four methods put the way from the gaseous precursor to the film too far uphill, by a mean 1.6 to 1.9 eV a molecule (47% to 57% of the mean size). Their spread doesn't show this error, and how it's shared among the steps is unknown.", "That check is of clean faces. Among spectators only two values were checked, water's binding among O on Ru and CO's barrier to burning among O on Rh (with 0.44 of a layer, against the measured 0.5), and the mean absolute error was 0.18 eV (20% of the mean size) in rev-vdW-DF2, 0.33 (37%) in r²SCAN+rVV10, 0.18 (21%) in optB88-vdW and 0.27 (30%) in RPBE. These are too few for a pass.", "A lower arrangement may exist. A fragment that is no step's reactant has seldom had such a start.", "Of 161 random states and tops on covered faces, a search twice as long from another seed found one lower by over 0.1 eV for 29 (18%), by 1.12 eV at most, and only a higher one for 25. It found one for 1 of the 2 that had none.", "In 14 random cases with no spin in the narrower cells, VASP's r²SCAN+rVV10 gave the saddles' heights over their two ends within 0.008 eV of this program's on average (1.0% of their mean size), and 0.04 eV at worst."], "outcome": "The top is a saddle that was converged on DFT's forces, with a negative curvature along its mode. DFT relaxations from its two sides gave the structures before and after it. Those could stop at 0.05 eV/Å, so either may be a shelf and no true minimum.", "top_above_the_reactants_eV": {"covered": {"rev-vdW-DF2": 0.67, "r²SCAN+rVV10": 0.69, "optB88-vdW": 0.73, "RPBE": 0.77, "range": "0.10 eV, 14% of their mean size (0.06 eV without RPBE)"}, "clean": {"rev-vdW-DF2": 0.23, "r²SCAN+rVV10": 0.25, "optB88-vdW": 0.24, "RPBE": 0.19}}, "top_above_the_free_molecule_eV": {"covered": {"rev-vdW-DF2": -1.83, "r²SCAN+rVV10": -2.25, "optB88-vdW": -1.88, "RPBE": -0.26, "range": "1.99 eV, 128% of their mean size (0.42 eV without RPBE)", "signs": "agree"}, "clean": {"rev-vdW-DF2": -3.34, "r²SCAN+rVV10": -3.88, "optB88-vdW": -3.3, "RPBE": -1.73}}, "rise_of_the_top_from_the_clean_face_eV": {"rev-vdW-DF2": 1.51, "r²SCAN+rVV10": 1.63, "optB88-vdW": 1.42, "RPBE": 1.47, "range": "0.21 eV, 14% of their mean size (0.21 eV without RPBE)", "signs": "agree"}, "entrance": "PET-MAD pressed the molecule through the layer onto the slab and lifted it off in several ways, and DFT relaxed only the highest point of the lowest one or two, with the height of its centre held and springs that keep its bonds from stretching far, which can raise it. A point whose layer then moved by over 0.8 Å is passed over, so the easiest way in may be lower. It lay 4.0 Å from the slab, and at -0.39 eV against the free molecule in rev-vdW-DF2. So no clear barrier over the gas was seen, but the potential may hide one further in.", "rates": {"about": "By transition-state theory, at kT/h over the highest in free energy of the top and the two sides, with no tunnelling, diffusion or count of equivalent paths. Where two fragments meet, a constant is per site, and is to be multiplied by both coverages. The adsorbate's atoms vibrate harmonically on a rigid slab, with imaginary modes and those under 50 cm⁻¹ raised to that, which understates the entropy of what is loosely bound. They leave out the layer's own vibrations and the entropy of its arrangements. The products apart have no energy here, so no rise to them is counted.", "°C": [200, 300, 400], "forward": {"rev-vdW-DF2_zero_point_change_to_the_top_eV": -0.04, "rev-vdW-DF2_prefactor_over_the_top_at_300_°C_per_s": "6.3e+12", "log10_rate_constant_per_s": {"rev-vdW-DF2": [6.1, 7.3, 8.1], "r²SCAN+rVV10": [5.9, 7.1, 8.0], "optB88-vdW": [5.4, 6.7, 7.7], "RPBE": [5.0, 6.4, 7.4], "range": [1.1, 0.9, 0.7], "range_without_RPBE": [0.7, 0.6, 0.4]}}, "from_the_gas": {"about": "Of an ideal gas that is trapped at every collision, and then either leaves or takes this step, on 15 sites a nm². It assumes a free way to where the path begins, which may be a ready hole in the layer, so the real chance may be orders of magnitude lower.", "collisions_per_site_and_s_at_10_Pa": [5800.0, 5300.0, 4900.0], "log10_chance_per_collision_if_the_way_in_is_free": {"rev-vdW-DF2": [0.0, 0.0, 0.0], "r²SCAN+rVV10": [0.0, 0.0, 0.0], "optB88-vdW": [0.0, 0.0, 0.0], "RPBE": [-3.0, -3.3, -3.5], "range": [3.0, 3.3, 3.5], "range_without_RPBE": [0.0, 0.0, 0.0]}}}, "in_rev-vdW-DF2": {"apart": {"RhCl(CO)2*": "Rh to 1 Rh; Cl to 1 Rh; Rh to a spectator's O"}, "along_the_path": {"before": {"eV_against_the_top_on_the_structures_mesh": -0.09, "parting_Rh1–Cl6_Å": 2.56, "bonded": "Rh to 3 Rh; C to 1 Rh; Cl to 1 Rh; Rh to a spectator's O"}, "top": {"eV_against_the_top_on_the_structures_mesh": 0.0, "parting_Rh1–Cl6_Å": 3.32, "bonded": "Rh to 3 Rh; C to 1 Rh; Cl to 1 Rh; Rh to a spectator's O"}, "after": {"eV_against_the_top_on_the_structures_mesh": -0.18, "parting_Rh1–Cl6_Å": 4.24, "bonded": "Rh to 3 Rh; C to 1 Rh; Cl to 2 Rh; Rh to a spectator's O"}}, "at_the_top": {"bonds_to_the_slab_Å": {"Rh1–Rh(s)": [2.56, 2.7, 2.77], "C4–Rh(s)": [2.07], "Cl6–Rh(s)": [2.32]}, "own_bonds_Å": {"Rh1–C2": 1.88, "C2–O3": 1.15, "Rh1–C4": 1.96, "C4–O5": 1.17}, "bader_charge_e": -0.14, "bader_charges_e": {"Rh1": 0.5, "C2": 1.01, "O3": -1.08, "C4": 0.87, "O5": -1.06, "Cl6": -0.39}, "work_function_eV": {"the_layer_alone": 6.18, "with_it": 6.18}, "wavenumbers_cm-1": "67i 41 46 56 68 83 122 152 209 265 339 387 413 426 459 489 1833 2030", "to_the_nearest_spectators_Å": ["Rh1–O(l) 2.22", "Rh1–O(l) 3.19", "O5–O(l) 3.35"], "structure_Å": "Rh1 0.00 0.00 2.02; C2 0.21 -1.08 3.53; O3 0.38 -1.82 4.40; C4 1.87 0.57 2.04; O5 2.75 0.83 2.78; Cl6 -0.24 3.31 2.05; Rh(s) 1.75 0.64 -0.02; Rh(s) -0.99 0.61 -0.27; Rh(s) 0.37 -1.73 -0.02; Rh(s) 0.36 2.93 -0.15; O(l) -2.08 -0.14 1.25; O(l) 1.80 -2.49 1.16; O(l) 5.67 1.14 1.18"}}, "run_times": ["a search for a fragment's layers with the learned potential PET-MAD (84 atoms): 712 s on 16 vCPUs (AMD EPYC).", "anneals by molecular dynamics, and relaxations with a learned potential, and not DFT (70 atoms): 103 s on one shared H100.", "relaxations with a learned potential, and not DFT (70 atoms): 1 s on one shared H100.", "rev-vdW-DF2 relaxation of a slab in our DFT code, 5 runs (70 atoms): 34 to 56 s each on 16 vCPUs (AMD EPYC, Intel Xeon).", "rev-vdW-DF2 single point on a slab in our DFT code, with a search for lower electronic states, 4 runs (70 to 76 atoms): 23 to 357 s each on 16 vCPUs (AMD EPYC, Intel Xeon).", "a search for a fragment's poses with the learned potential PET-MAD (70 atoms): 605 s on 16 vCPUs (AMD EPYC).", "a search for a step's saddles with the learned potential PET-MAD, 2 runs (70 to 76 atoms): 454 to 2,868 s each on 16 vCPUs (AMD EPYC, Intel Xeon).", "a search for a fragment's poses among spectators with the learned potential PET-MAD (76 atoms): 846 s on 16 vCPUs (Intel Xeon).", "rev-vdW-DF2 search for a saddle and its ends in our DFT code, with the learned potential PET-MAD choosing the steps (76 atoms): 3,139 s on 16 vCPUs (Intel Xeon).", "r²SCAN+rVV10 single point on a slab in our DFT code, with a search for lower electronic states, 2 runs (70 to 76 atoms): 111 to 315 s each on 16 vCPUs (AMD EPYC).", "optB88-vdW single point on a slab in our DFT code, with a search for lower electronic states, 2 runs (70 to 76 atoms): 43 s each on 16 vCPUs (AMD EPYC).", "RPBE single point on a slab in our DFT code, with a search for lower electronic states, 2 runs (70 to 76 atoms): 33 to 153 s each on 16 vCPUs (AMD EPYC, Intel Xeon).", "rev-vdW-DF2 force constants of an adsorbate by finite differences in our DFT code (76 atoms): 515 s on 16 vCPUs (AMD EPYC)."]}